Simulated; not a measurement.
{"formula": "Cr3FeP4", "space_group": "Pm", "property": "electric field gradients and quadrupole couplings", "method": {"name": "r²SCAN", "program": "dft", "known_error": "In our tests on 74 crystals, none a known magnet or with a U, 83 quadrupole couplings lay typically 10% from the measured ones, but small ones can be far off, and in four salts with nearly degenerate d orbitals Fe's Mössbauer splittings were mostly 1.6 to 3 times too large."}, "notes": ["The gradients are for atoms at rest. Vzz is the tensor's principal value of largest size. A coupling is the size of eQVzz/h, for the isotope's tabulated quadrupole moment Q (Stone, IAEA, INDC(NDS)-0833, 2021). A site's number counts its element's sites in the structure's order.", "At Fe, P1, P2, P3 and P4, a coarser mesh of k-points may change the gradient by up to a quarter, or by 0.04 × 10²¹ V/m² where it is small.", "The gradients are those of the magnetic state, whose order, uneven filling of the orbitals or slight distortion can give a site a gradient or an asymmetry that the structure's symmetry forbids. Where it makes a site's atoms differ, the largest is given. An NQR line leaves out the hyperfine field of that order, which would split it.", "The remaining notes are on the crystal's structure and ground state.", "r²SCAN puts the magnetic metals Cr, Fe and Co too low in energy beside many of their compounds, so one that has been made can seem unstable, most of all where that element is among its competing phases.", "r²SCAN can give a metal moments that are too large, or that the real one lacks, and can choose the wrong order."], "caution": "Some of these results are doubtful; see the notes after them.", "structure": {"cell": {"a": 5.241, "b": 3.388, "c": 5.878, "beta": 90.27}, "sites": [["Cr", "1a", 0, 0, 0], ["Cr", "1a", 0.4981, 0, 0.911], ["Cr", "1b", 0.0174, 0.5, 0.4057], ["Fe", "1b", 0.5132, 0.5, 0.4979], ["P", "1a", 0.331, 0, 0.2915], ["P", "1a", 0.7994, 0, 0.6212], ["P", "1b", 0.2044, 0.5, 0.7766], ["P", "1b", 0.6925, 0.5, 0.1362]], "relaxed_in": "r²SCAN", "starting_structure": "a calculated one from the Open Quantum Materials Database"}, "values": {"sites": {"Cr1": {"Vzz_1e21_V_per_m2": -1.32, "asymmetry": 0.92, "Vzz_axis": "towards a neighbouring Cr", "isotope": "53Cr", "quadrupole_coupling_size_MHz": 4.78, "highest_NQR_line_MHz": 2.71}, "Cr2": {"Vzz_1e21_V_per_m2": 2.39, "asymmetry": 0.98, "isotope": "53Cr", "quadrupole_coupling_size_MHz": 8.67, "highest_NQR_line_MHz": 4.98}, "Cr3": {"Vzz_1e21_V_per_m2": -2.96, "asymmetry": 0.85, "Vzz_axis": "towards a neighbouring P", "isotope": "53Cr", "quadrupole_coupling_size_MHz": 10.7, "highest_NQR_line_MHz": 5.98}, "Fe": {"Vzz_1e21_V_per_m2": 1.84, "asymmetry": 0.35}, "P1": {"Vzz_1e21_V_per_m2": -2.76, "asymmetry": 0.77}, "P2": {"Vzz_1e21_V_per_m2": -4.34, "asymmetry": 0.64}, "P3": {"Vzz_1e21_V_per_m2": -2.14, "asymmetry": 0.68}, "P4": {"Vzz_1e21_V_per_m2": -4.6, "asymmetry": 0.9}}}, "ground_state": {"method": "r²SCAN", "program": "dft", "energy_above_hull_meV_per_atom": 58, "magnetic_order": "ferrimagnetic", "kind_of_order_is_decided_in_this_method": false}, "notes_on_the_results": {"notes": ["By Löwdin's projections, Cr1's d orbitals hold 5.12 electrons, and dxy + dx²−y² − (dxz + dyz)/2 − dz² is +0.05, with z along the axis of Vzz; Cr2's d orbitals hold 5.16 electrons, and dxy + dx²−y² − (dxz + dyz)/2 − dz² is −0.01, with z along the axis of Vzz; Cr3's d orbitals hold 5.14 electrons, and dxy + dx²−y² − (dxz + dyz)/2 − dz² is −0.04, with z along the axis of Vzz. These counts move charge from anions to cations, so they compare only between sites with like neighbours, and to about 0.03 electron. A positive imbalance makes Vzz more positive, but uneven p orbitals, which aren't counted, often outweigh it.", "Where the asymmetry is near 1, Vzz's sign and axis say little.", "The remaining notes are on the crystal's structure and ground state.", "The magnetic order is undecided, since the lowest states are too close to rank with confidence."]}, "run_times": {"this_property": ["r²SCAN single point with electric field gradients, 2 runs (8 atoms, spin-polarised): 2.2 min (1,728 k-points) and 4.2 min (3,740 k-points) on 16 vCPUs (AMD EPYC).", "r²SCAN single point (8 atoms, 840 k-points, spin-polarised): 77 s on 16 vCPUs (AMD EPYC).", "Together these used 2.0 vCPU-hours."]}}